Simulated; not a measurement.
{"formula": "MnBC5O5Cl2", "space_group": "Fdd2", "property": "refractive index and optical absorption", "method": {"name": "r²SCAN+U+rVV10 by independent particles, moved to HSE06's gap, without excitons, local fields, phonons or spin–orbit coupling", "program": "dft", "known_error": "In our tests on three crystals of molecules or rare-gas atoms the refractive index was 6 to 9% too high, partly because their relaxed cells are denser than the measured ones."}, "notes": ["The onsets rest on HSE06's gap, which is too narrow in such crystals, and leave out excitons, which lower a real edge and so take back much of that error, or reverse it. In our two tests, that gap lay 0.3 and 0.4 eV above the measured edge of absorption.", "The remaining notes are on the crystal's structure and ground state.", "In our tests on oxides, the gap in r²SCAN with a U missed measured ones by 0.5 eV on average, and was about as often too wide as too narrow."], "structure": {"cell": {"a": 6.55, "b": 23.412, "c": 11.868}, "sites": [["Mn", "8a", 0, 0, 0], ["B", "8a", 0, 0, 0.1766], ["C", "8a", 0, 0, 0.8453], ["C", "16b", 0.0016, 0.2152, 0.2702], ["C", "16b", 0.1231, 0.071, 0.0064], ["O", "8a", 0, 0, 0.7492], ["O", "16b", 0.0549, 0.3652, 0.2621], ["O", "16b", 0.1004, 0.0572, 0.538], ["Cl", "16b", 0.0208, 0.4371, 0.7594]], "relaxed_in": "r²SCAN+U+rVV10 (U = 1.7 eV on Mn)", "starting_structure": "a measured one from the Crystallography Open Database"}, "values": {"refractive_index_at_long_wavelengths": 1.8, "electronic_permittivity": 3.25, "refractive_index_at_589_nm": 1.85, "refractive_index_at_589_nm_by_polarisation": {"along a": 1.81, "along b": 1.9, "along c": 1.82}, "birefringence_at_long_wavelengths": 0.083, "birefringence_at_589_nm": 0.088, "abbe_number": 26, "onset_of_direct_absorption_at_1_per_μm_eV": 5.03, "onset_above_band_gap_eV": 0.06, "onset_of_direct_absorption_at_10_per_μm_eV": 5.11, "direct_absorption_at_589_nm_per_μm": 0, "efficiency_of_an_ideal_solar_cell_0.5_μm_thick_by_direct_absorption_percent": 0.0}, "ground_state": {"method": "r²SCAN+U+rVV10", "program": "dft", "energy_above_hull_meV_per_atom": 664, "magnetic_order": "none"}, "notes_on_the_results": {"notes": ["Every transition is moved up by 0.85 eV, which makes the least direct gap 4.96 eV, as in HSE06. That is also its band gap.", "The transition across r²SCAN+U+rVV10's least direct gap, at Γ, is weak: its Kane energy 2|p|²/m is 0.02 eV, as a mean over polarisations (0.00 along a, 0.06 along b and 0.00 along c). The first transition at that point whose mean Kane energy is 1 eV or more lies 0.11 eV higher.", "Some polarisation reaches 1 per μm at 5.01 eV, and at 5.20 eV all of them do, a spread of 0.19 eV. By axis, it is first reached at 5.05 eV along a, 5.20 eV along b and 5.01 eV along c.", "Up to 12 eV, the mean ε₂, smoothed by 0.1 eV, has peaks of 2.0 at 5.3 eV, 11 at 6.2 eV, 1.2 at 9.0 eV and 4.7 at 10.7 eV.", "The remaining notes are on the crystal's structure and ground state.", "Its volume ends 6% smaller than in the measured structure from which it began. The calculation leaves out thermal and zero-point expansion."]}, "run_times": {"this_property": ["HSE06 single point with band energies (28 atoms, 12 k-points, bands at 3 k-points): 28 s on 16 vCPUs (AMD EPYC).", "r²SCAN+U+rVV10 single point with independent-particle optics (28 atoms, 96 k-points, 185 bands, k·p interpolation between the k-points): 63 s on 16 vCPUs (AMD EPYC).", "r²SCAN+U+rVV10 single point with independent-particle optics (28 atoms, 96 k-points, 1 k-point for the optics, 62 empty bands): 63 s on 16 vCPUs (AMD EPYC).", "Together these used 41 vCPU-minutes."]}}